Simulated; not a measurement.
{"material": "Ta₂B on O-terminated diamond(001)", "family": "contacts to diamond", "design": {"semiconductor": "diamond", "face": "(001)", "contact": "Ta2B", "termination": "O"}, "name": "Ta₂B on O-terminated diamond(001)", "semiconductor": "diamond", "semiconductor_face": "(001)", "contact": "Ta2B", "contact_structure": "relaxed from COD 1511330", "contact_space_group": "I4/mcm", "spin": "none, so any magnetic order is left out", "terminating_element": "O", "segregated_element": null, "method": "Periodic cells of alternating semiconductor and contact, each with two interfaces and its own orientation of the contact, which takes the strain. The learned potential PET-MAD chose each cell's endings and arrangement. Our DFT code then relaxed all but the semiconductor's middle in r²SCAN (PAW, 480 eV). A barrier joins r²SCAN's Fermi level to the bulk's HSE06 band edges through the electrostatic potential in that middle, with spin–orbit coupling in the valence edge. It and the interface energy are means of the cell's two interfaces. The interface energy is against the bulk semiconductor and the strained contact, whose strain energy is the learned potential's, at the chemical potentials given, which are in the middle of any range that is left free, and against the pure element for any added atoms. That with no reservoir has each cell at the potentials that favour it least, of those that the two crystals allow. A relaxation has settled once its forces are under 0.12 eV/Å and the next step promises under 0.03 eV, or once they are under 0.35 eV/Å and two steps have gained under 0.03 eV.", "check_against_measurements": {"summary": "This method failed its comparison with measurements on such contacts. Against published hole barriers of 38 contacts on bare or terminated diamond, it was 0.62 eV off (root mean square), and 0.31 eV too high on average. The difference between two contacts or terminations was 0.66 eV off, which ties with the 0.67 eV of predicting none. Compounds and interface energies are unchecked. That comparison came before terminated faces were made to keep their order, and a rerun of most of those cases was no better. The calculated gap is 5.30 eV, against a measured 5.47 (as quoted by Baumann and Nemanich, Journal of Applied Physics 83, 2072, 1998). So these values are this method's, and aren't known to be a real contact's.", "properties": {}}, "notes": ["with one cell, the barrier is that of the arrangement found, and another search could give a different one", "the interface energy includes the added atoms' binding, against their own gas or crystal, so it can be negative", "every interface is clean and at 0 K; the search lets the outer 3 to 4 Å of each crystal mix, which for a reactive metal can take up most or all of the contact, as that may be only 11 Å thick", "the search is short and can miss the lowest arrangement, and the barriers have no image lowering or band bending", "the k-mesh is shifted to leave out the zone's centre, so states at a band's very edge aren't sampled; a negative barrier means that the Fermi level lies in the band, and its size is rough", "VASP supplied the band edges' small steps from the k-mesh to the true extrema, and the spin–orbit shift", "each face has one terminating atom for each of its outer atoms, and the search favoured arrangements that keep that layer on it under the contact"], "electron_barrier_eV": 3.08, "hole_barrier_eV": 2.22, "hse06_band_gap_eV": 5.3, "interface_energy_J_per_m2": -3.53, "interface_energy_with_no_reservoir_J_per_m2": -3.08, "values_are": "means over the cells", "cells_without_a_result": 0, "barrier_standard_error_eV": 0.52, "barrier_standard_error_is": "from the 0.52 eV by which such a contact's cells usually scatter", "chemical_potentials_against_the_elements_eV": {"C": 0.0, "Ta": -0.44, "B": -0.88}, "cells": [{"contact_face": "(001)", "contact_strains_percent": [-2.7, -2.7], "area_angstrom2": 31.7, "formula": "C105B10O10Ta24", "electron_barrier_eV": 3.08, "hole_barrier_eV": 2.22, "interface_energy_J_per_m2": -3.53, "k_mesh": [6, 6, 1], "largest_force_eV_per_angstrom": 0.309, "relaxation_settled": true, "thickest_mixed_layer_angstrom": 0.0, "contact_atoms": 34, "contact_atoms_over_3.6_angstrom_from_the_semiconductors": 26, "structure_from_the_learned_potential": {"lattice_angstrom": [[2.518, 5.035, 0.0], [-5.035, 2.518, 0.0], [1.192, 0.907, 35.681]], "species": ["Ta", "Ta", "Ta", "Ta", "B", "B", "Ta", "Ta", "Ta", "Ta", "O", "O", "O", "O", "O", "C", "C", "C", "C", "C", "C", "C", "C", "C", "C", "C", "C", "C", "C", "C", "C", "C", "C", "C", "C", "C", "C", "C", "C", "C", "C", "C", "C", "C", "C", "C", "C", "C", "C", "C", "C", "C", "C", "C", "C", "C", "C", "C", "C", "C", "C", "C", "C", "C", "C", "C", "C", "C", "C", "C", "C", "C", "C", "C", "C", "C", "C", "C", "C", "C", "C", "C", "C", "C", "C", "C", "C", "C", "C", "C", "C", "C", "C", "C", "C", "C", "C", "C", "C", "C", "C", "C", "C", "C", "C", "C", "C", "C", "C", "C", "C", "C", "C", "C", "C", "C", "C", "C", "C", "C", "O", "O", "O", "O", "O", "Ta", "Ta", "Ta", "Ta", "B", "B", "Ta", "Ta", "Ta", "Ta", "B", "B", "Ta", "Ta", "Ta", "Ta", "B", "B", "Ta", "Ta", "Ta", "Ta", "B", "B"], "cartesian_positions_angstrom": [[-2.806, 1.563, -15.015], [0.028, 1.186, -15.02], [0.402, 4.004, -14.999], [-2.408, 4.39, -14.985], [-2.462, 6.562, -13.946], [-1.209, 2.788, -13.613], [-3.315, 2.715, -12.561], [-1.161, 0.692, -12.594], [0.913, 2.886, -12.535], [-1.3, 4.877, -12.424], [-2.546, 1.349, -11.104], [0.099, 1.346, -11.093], [-2.481, 3.812, -11.004], [-2.543, 6.27, -11.06], [-0.019, 3.866, -10.983], [-2.53, 6.29, -9.759], [-2.526, 1.718, -9.743], [0.025, 1.701, -9.739], [-2.509, 3.376, -9.706], [-0.0, 3.36, -9.71], [-1.267, 6.356, -8.957], [-1.26, 1.34, -8.932], [1.264, 3.734, -8.931], [-3.774, 3.79, -8.889], [-1.246, 3.699, -8.881], [-1.242, 5.029, -8.064], [1.241, 5.058, -8.072], [-3.832, 2.54, -7.992], [-3.724, 5.028, -7.983], [-1.26, 2.515, -7.936], [-0.002, 5.045, -7.155], [2.494, 5.042, -7.129], [-2.494, 5.04, -7.122], [-2.534, 2.517, -7.099], [0.012, 2.512, -7.093], [-0.005, 6.297, -6.229], [0.012, 3.782, -6.236], [-2.516, 6.298, -6.234], [-2.513, 3.78, -6.224], [0.001, 1.256, -6.219], [1.264, 3.78, -5.338], [-1.257, 6.295, -5.338], [-1.255, 3.778, -5.343], [-1.258, 1.259, -5.337], [-3.773, 3.776, -5.333], [-1.257, 2.52, -4.45], [1.26, 5.039, -4.446], [-3.775, 2.518, -4.445], [-1.26, 5.036, -4.448], [1.257, 2.518, -4.449], [0.0, 5.036, -3.561], [-2.518, 2.518, -3.561], [-2.518, 5.036, -3.561], [0.0, 0.0, -3.561], [0.0, 2.518, -3.561], [0.0, 6.294, -2.67], [-2.518, 3.777, -2.67], [-2.518, 6.294, -2.67], [0.0, 1.259, -2.67], [0.0, 3.777, -2.67], [1.259, 3.777, -1.78], [-1.259, 1.259, -1.78], [-1.259, 3.777, -1.78], [-1.259, 6.294, -1.78], [-3.777, 3.777, -1.78], [1.259, 5.036, -0.89], [-1.259, 2.518, -0.89], [-1.259, 5.036, -0.89], [-3.777, 2.518, -0.89], [1.259, 2.518, -0.89], [-2.518, 5.036, 0.0], [0.0, 0.0, 0.0], [0.0, 2.518, 0.0], [0.0, 5.036, 0.0], [-2.518, 2.518, 0.0], [-2.518, 6.294, 0.89], [0.0, 1.259, 0.89], [0.0, 3.777, 0.89], [-2.518, 1.259, 0.89], [-2.518, 3.777, 0.89], [-1.259, 3.777, 1.78], [-1.259, 6.294, 1.78], [-3.777, 3.777, 1.78], [1.259, 3.777, 1.78], [-1.259, 1.259, 1.78], [-1.259, 5.036, 2.67], [-3.777, 2.518, 2.67], [1.259, 2.518, 2.67], [1.259, 5.036, 2.67], [-1.259, 2.518, 2.67], [0.0, 2.518, 3.561], [0.0, 5.036, 3.561], [-2.518, 2.518, 3.561], [-2.518, 5.036, 3.561], [0.0, 0.0, 3.561], [0.002, 1.264, 4.441], [-2.508, 6.289, 4.442], [0.002, 6.295, 4.455], [0.003, 3.783, 4.452], [-2.51, 3.77, 4.453], [-3.778, 3.777, 5.311], [1.263, 3.798, 5.31], [-1.254, 6.279, 5.348], [-1.252, 1.289, 5.344], [-1.25, 3.776, 5.375], [1.258, 2.529, 6.158], [-3.789, 2.476, 6.198], [1.278, 5.092, 6.198], [-1.267, 5.011, 6.288], [-1.237, 2.544, 6.292], [-2.515, 7.557, 7.1], [-2.595, 5.026, 7.116], [0.086, 2.536, 7.151], [-2.561, 2.52, 7.153], [0.056, 5.047, 7.168], [-2.904, 6.299, 7.927], [0.004, 6.307, 7.93], [0.414, 1.244, 7.94], [-2.953, 3.772, 7.946], [0.466, 3.798, 7.99], [0.026, 6.31, 9.224], [-2.452, 6.292, 9.224], [-0.024, 1.258, 9.263], [-2.508, 3.821, 9.27], [0.136, 3.793, 9.372], [-1.181, 5.329, 10.673], [1.654, 4.878, 10.73], [-1.671, 2.523, 10.725], [-3.873, 4.565, 10.781], [-3.778, 2.424, 11.798], [-0.021, 3.692, 12.177], [-0.062, 5.866, 13.187], [-2.873, 6.248, 13.194], [-2.194, 3.65, 13.2], [0.019, 1.511, 13.21], [-3.789, 2.431, 14.74], [-0.015, 3.693, 14.163], [-3.819, 4.616, 15.691], [-1.241, 5.284, 15.691], [1.579, 4.921, 15.69], [-1.606, 2.465, 15.693], [-0.013, 3.691, 17.207], [-3.79, 2.431, 16.666], [-0.046, 5.874, 18.185], [0.015, 1.508, 18.183], [-2.198, 3.661, 18.182], [-2.864, 6.24, 18.184], [-3.79, 2.428, 19.71], [-0.013, 3.69, 19.136]]}, "structure_relaxed_in_r2scan": {"lattice_angstrom": [[2.518, 5.035, 0.0], [-5.035, 2.518, 0.0], [1.121, 0.968, 35.643]], "species": ["Ta", "Ta", "Ta", "Ta", "B", "B", "Ta", "Ta", "Ta", "Ta", "O", "O", "O", "O", "O", "C", "C", "C", "C", "C", "C", "C", "C", "C", "C", "C", "C", "C", "C", "C", "C", "C", "C", "C", "C", "C", "C", "C", "C", "C", "C", "C", "C", "C", "C", "C", "C", "C", "C", "C", "C", "C", "C", "C", "C", "C", "C", "C", "C", "C", "C", "C", "C", "C", "C", "C", "C", "C", "C", "C", "C", "C", "C", "C", "C", "C", "C", "C", "C", "C", "C", "C", "C", "C", "C", "C", "C", "C", "C", "C", "C", "C", "C", "C", "C", "C", "C", "C", "C", "C", "C", "C", "C", "C", "C", "C", "C", "C", "C", "C", "C", "C", "C", "C", "C", "C", "C", "C", "C", "C", "O", "O", "O", "O", "O", "Ta", "Ta", "Ta", "Ta", "B", "B", "Ta", "Ta", "Ta", "Ta", "B", "B", "Ta", "Ta", "Ta", "Ta", "B", "B", "Ta", "Ta", "Ta", "Ta", "B", "B"], "cartesian_positions_angstrom": [[-2.839, 1.504, -15.042], [0.051, 1.135, -15.039], [0.413, 4.007, -15.021], [-2.444, 4.385, -15.018], [-2.475, 6.538, -13.873], [-1.219, 2.765, -13.595], [-3.347, 2.722, -12.574], [-1.187, 0.665, -12.601], [0.926, 2.831, -12.543], [-1.282, 4.887, -12.463], [-2.568, 1.35, -11.102], [0.087, 1.316, -11.088], [-2.482, 3.814, -11.014], [-2.554, 6.234, -11.066], [0.002, 3.853, -10.996], [-2.531, 6.29, -9.762], [-2.527, 1.714, -9.746], [0.016, 1.689, -9.738], [-2.512, 3.378, -9.716], [0.003, 3.359, -9.714], [-1.272, 6.346, -8.957], [-1.264, 1.333, -8.929], [1.268, 3.734, -8.929], [-3.775, 3.79, -8.899], [-1.252, 3.696, -8.893], [-1.238, 5.025, -8.07], [1.236, 5.046, -8.067], [-3.826, 2.535, -7.998], [-3.722, 5.028, -7.98], [-1.26, 2.512, -7.938], [-0.005, 5.041, -7.153], [2.498, 5.042, -7.134], [-2.49, 5.036, -7.125], [-2.534, 2.519, -7.097], [0.015, 2.51, -7.095], [-0.008, 6.292, -6.23], [0.012, 3.78, -6.236], [-2.522, 6.299, -6.24], [-2.512, 3.78, -6.222], [-0.002, 1.255, -6.222], [1.261, 3.776, -5.34], [-1.265, 6.294, -5.346], [-1.252, 3.782, -5.342], [-1.26, 1.26, -5.337], [-3.775, 3.773, -5.335], [-1.258, 2.522, -4.451], [1.258, 5.036, -4.451], [-3.774, 2.514, -4.449], [-1.259, 5.038, -4.451], [1.256, 2.515, -4.449], [0.0, 5.036, -3.561], [-2.518, 2.518, -3.561], [-2.518, 5.036, -3.561], [0.0, 0.0, -3.561], [0.0, 2.518, -3.561], [0.0, 6.294, -2.67], [-2.518, 3.777, -2.67], [-2.518, 6.294, -2.67], [0.0, 1.259, -2.67], [0.0, 3.777, -2.67], [1.259, 3.777, -1.78], [-1.259, 1.259, -1.78], [-1.259, 3.777, -1.78], [-1.259, 6.294, -1.78], [-3.777, 3.777, -1.78], [1.259, 5.036, -0.89], [-1.259, 2.518, -0.89], [-1.259, 5.036, -0.89], [-3.777, 2.518, -0.89], [1.259, 2.518, -0.89], [-2.518, 5.036, 0.0], [0.0, 0.0, 0.0], [0.0, 2.518, 0.0], [0.0, 5.036, 0.0], [-2.518, 2.518, 0.0], [-2.518, 6.294, 0.89], [0.0, 1.259, 0.89], [0.0, 3.777, 0.89], [-2.518, 1.259, 0.89], [-2.518, 3.777, 0.89], [-1.259, 3.777, 1.78], [-1.259, 6.294, 1.78], [-3.777, 3.777, 1.78], [1.259, 3.777, 1.78], [-1.259, 1.259, 1.78], [-1.259, 5.036, 2.67], [-3.777, 2.518, 2.67], [1.259, 2.518, 2.67], [1.259, 5.036, 2.67], [-1.259, 2.518, 2.67], [0.0, 2.518, 3.561], [0.0, 5.036, 3.561], [-2.518, 2.518, 3.561], [-2.518, 5.036, 3.561], [0.0, 0.0, 3.561], [-0.001, 1.262, 4.445], [-2.516, 6.292, 4.445], [0.001, 6.294, 4.456], [-0.004, 3.784, 4.454], [-2.513, 3.769, 4.454], [-3.779, 3.76, 5.318], [1.261, 3.789, 5.318], [-1.259, 6.271, 5.348], [-1.257, 1.282, 5.35], [-1.257, 3.776, 5.375], [1.259, 2.517, 6.162], [-3.788, 2.467, 6.208], [1.268, 5.083, 6.207], [-1.269, 5.011, 6.287], [-1.243, 2.54, 6.29], [-2.52, 7.551, 7.111], [-2.594, 5.024, 7.127], [0.081, 2.524, 7.14], [-2.557, 2.51, 7.166], [0.044, 5.042, 7.17], [-2.914, 6.298, 7.938], [-0.002, 6.295, 7.955], [0.402, 1.243, 7.945], [-2.96, 3.769, 7.958], [0.451, 3.785, 7.983], [-0.011, 6.271, 9.262], [-2.496, 6.31, 9.242], [-0.056, 1.269, 9.251], [-2.539, 3.832, 9.291], [0.112, 3.775, 9.344], [-1.299, 5.342, 10.73], [1.56, 4.936, 10.732], [-1.741, 2.526, 10.763], [-3.936, 4.626, 10.784], [-3.86, 2.461, 11.784], [-0.104, 3.733, 12.107], [-0.108, 5.884, 13.226], [-2.975, 6.26, 13.224], [-2.256, 3.72, 13.237], [-0.089, 1.566, 13.238], [-3.873, 2.468, 14.678], [-0.095, 3.726, 14.212], [-3.879, 4.634, 15.692], [-1.342, 5.336, 15.687], [1.516, 4.976, 15.693], [-1.706, 2.476, 15.695], [-0.095, 3.728, 17.148], [-3.872, 2.468, 16.69], [-0.105, 5.894, 18.149], [-0.087, 1.564, 18.154], [-2.262, 3.719, 18.149], [-2.962, 6.251, 18.146], [-3.874, 2.464, 19.607], [-0.094, 3.729, 19.164]]}}], "notes_on_the_results": {"notes": ["the search could add or remove atoms at the chemical potentials given, as if from a reservoir, and the interface energy includes what that gained; had the two crystals been their only source, with pure elements left over, the same cells would give −3.08 J/m², or less if those elements reacted in turn"]}, "run_times": ["structure search with the learned potential PET-MAD (149 atoms): 748 s on 16 vCPUs (Intel Xeon).", "r²SCAN relaxation in our DFT code (149 atoms): 236 s on 16 vCPUs (AMD EPYC).", "r²SCAN single point in our DFT code (149 atoms): 399 s on 16 vCPUs (AMD EPYC)."]}